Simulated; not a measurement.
{"formula": "Li2CeI8", "space_group": "C2/m", "property": "electric field gradients and quadrupole couplings", "method": {"name": "r²SCAN+rVV10", "program": "dft", "known_error": "In our tests on 74 crystals, 83 quadrupole couplings of various elements lay typically 10% from the measured ones, and within 25% four times in five, though small ones can be far off."}, "notes": ["The gradients are for atoms at rest. Vzz is the tensor's principal value of largest size. A coupling is the size of eQVzz/h, for the isotope's tabulated quadrupole moment Q (Stone, IAEA, INDC(NDS)-0833, 2021). A site's number counts its element's sites in the structure's order.", "Spin–orbit coupling is left out, which can move the gradients at and beside Ce and I. In our tests it moved some heavy elements' by next to nothing, and Bi's in Bi₂Se₃ by over half.", "The remaining notes are on the crystal's structure and ground state.", "r²SCAN leaves the 4f electron of trivalent Ce at the Fermi level, which can make an insulator a metal. A partly filled 4f shell has several states in r²SCAN, and a calculation can end in one that is up to 0.1 eV per atom above the lowest.", "With spin–orbit coupling a gap in r²SCAN+rVV10 is usually too narrow, so it needn't be nearer the real one than the gap without."], "caution": "Some of these results are doubtful; see the notes after them.", "structure": {"cell": {"a": 12.235, "b": 12.39, "c": 7.007, "beta": 112.14}, "sites": [["Li", "4i", 0.2226, 0, 0.7467], ["Ce", "2a", 0, 0, 0], ["I", "4i", 0.2413, 0, 0.3669], ["I", "4i", 0.4276, 0, 0.1125], ["I", "8j", 0.0964, 0.1706, 0.8045]], "relaxed_in": "r²SCAN+rVV10", "starting_structure": "a calculated one from the Alexandria database"}, "values": {"sites": {"Li": {"Vzz_1e21_V_per_m2": 0.025, "asymmetry": 0.66, "isotope": "7Li", "quadrupole_coupling_size_MHz": 0.024, "highest_NQR_line_MHz": 0.013}, "Ce": {"Vzz_1e21_V_per_m2": null}, "I1": {"Vzz_1e21_V_per_m2": -22.8, "asymmetry": 0.35, "Vzz_axis": "along b", "isotope": "127I", "quadrupole_coupling_size_MHz": 379, "highest_NQR_line_MHz": 111}, "I2": {"Vzz_1e21_V_per_m2": 125, "asymmetry": 0.18, "Vzz_axis": "towards a neighbouring I", "isotope": "127I", "quadrupole_coupling_size_MHz": 2073, "highest_NQR_line_MHz": 618}, "I3": {"Vzz_1e21_V_per_m2": -8.92, "asymmetry": 0.93, "Vzz_axis": "at 88° to its shortest bond (to Li)", "isotope": "127I", "quadrupole_coupling_size_MHz": 148, "highest_NQR_line_MHz": 39.6}}}, "ground_state": {"method": "r²SCAN+rVV10", "program": "dft", "energy_above_hull_meV_per_atom": 92, "magnetic_order": "none"}, "notes_on_the_results": {"notes": ["In 10²¹ V/m², Vzz comes out as +5.85 (asymmetry 0.09) at Ce. That isn't given as a value, since the f shell may be partly filled, and this calculation can't be relied on for which of its orbitals are filled.", "By Löwdin's projections, I1's p orbital along the axis of Vzz holds 1.90 electrons, and the two across it 1.73 each on average; I2's p orbital along the axis of Vzz holds 1.15 electrons, and the two across it 1.95 each on average; I3's p orbital along the axis of Vzz holds 1.82 electrons, and the two across it 1.75 each on average. These counts move charge from anions to cations, so they compare only between sites with like neighbours, and to about 0.03 electron. In our tests such counts followed large changes of a gradient, but not always those of about 10%.", "Where the asymmetry is near 1, Vzz's sign and axis say little.", "The remaining notes are on the crystal's structure and ground state.", "At its size, the gap in r²SCAN+rVV10 is typically 20 to 40% too narrow, by our tests, and can be under half the real one.", "Its Ce comes out tetravalent, with no moment, which is doubtful in a compound without N, O, F or Cl: in our tests Ce was trivalent in all 30 such compounds that had a gap and a measured structure, though most of their formulas ask for that. So the real crystal, if it exists, may have moments on Ce, and then a narrower gap or none, whatever the method's usual error."]}, "run_times": {"this_property": ["r²SCAN+rVV10 single point with electric field gradients (11 atoms, 90 k-points): 50 s on 16 vCPUs (Intel Xeon).", "r²SCAN+rVV10 single point (11 atoms, 90 k-points): 61 s on 16 vCPUs (Intel Xeon).", "Together these used 30 vCPU-minutes."]}}